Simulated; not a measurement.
{"material": "amorphous C₅₉Si₂₃N₁₈ at 2.581 g/cm³", "nominal_atomic_percent": {"C": 59.0, "N": 18.0, "Si": 23.0}, "how_its_cells_were_made": "Learned potentials (NEPs) cooled 6 melts of about 100 atoms (starting temperature 4000 to 4300 K) at 8.8 to 38 K/ps, at the stated density. Of several coolings of each, the amorphous one of lowest energy was annealed by the learned potential PET-MAD. The amorphous ones were 4 from NEP89. VASP, in r²SCAN+rVV10 without spin, then relaxed each glass's atoms at 0 K. Springs hindered gas molecules from forming while it was hot. The density is an input. So fast a quench leaves far more dangling bonds than a real film has, and the composition may really crystallise or unmix.", "cell": "Number 4 of 4. One cell's values scatter about the glass's.", "atoms_in_the_cell": {"C": 59, "N": 18, "Si": 23}, "structure": {"method": "A learned potential's quench, last relaxed in r²SCAN+rVV10 by our DFT code.", "cubic_cell_side_angstrom": 10.111, "positions_angstrom": {"C": [[8.58, 0.53, 0.06], [6.49, 9.53, 0.15], [0.36, 5.92, 6.4], [5.01, 1.94, 0.29], [4.02, 5.14, 4.92], [9.21, 9.41, 10.08], [4.49, 3.09, 1.18], [2.96, 8.56, 5.28], [0.19, 8.61, 2.38], [5.66, 7.29, 1.5], [9.43, 7.06, 9.76], [1.81, 4.07, 5.18], [7.07, 8.2, 9.86], [6.22, 0.21, 4.68], [5.27, 9.63, 0.87], [8.6, 8.18, 9.87], [1.92, 3.44, 3.82], [2.0, 1.49, 0.46], [3.28, 3.07, 1.93], [5.0, 9.63, 4.44], [2.37, 7.56, 6.19], [1.18, 8.83, 1.27], [7.3, 6.89, 4.82], [9.26, 6.36, 7.1], [4.15, 4.57, 3.65], [7.18, 0.66, 0.1], [1.08, 7.09, 5.89], [3.21, 3.64, 3.2], [7.18, 0.68, 3.79], [8.16, 1.23, 3.26], [4.96, 5.08, 2.56], [1.95, 2.66, 1.51], [2.5, 9.41, 1.66], [6.47, 6.97, 0.41], [8.87, 3.89, 8.47], [6.86, 5.6, 10.1], [0.55, 9.62, 0.08], [3.02, 0.42, 0.97], [7.14, 3.13, 0.5], [5.21, 8.6, 1.82], [4.72, 6.42, 5.03], [3.1, 8.96, 2.93], [5.94, 6.89, 4.69], [4.11, 9.35, 5.52], [0.67, 0.95, 0.3], [6.5, 1.89, 0.39], [2.32, 8.8, 4.02], [2.94, 4.65, 5.77], [4.4, 0.63, 0.76], [10.06, 7.88, 5.17], [0.57, 4.46, 6.01], [1.13, 2.68, 2.88], [5.2, 6.43, 2.54], [9.56, 1.56, 0.24], [9.57, 7.46, 2.42], [4.91, 7.24, 3.7], [4.58, 8.73, 3.2], [6.47, 4.36, 0.69], [5.26, 4.2, 1.46]], "N": [[7.49, 8.92, 7.01], [0.09, 9.47, 7.41], [4.72, 8.25, 7.97], [0.17, 0.72, 4.94], [1.58, 5.85, 1.24], [0.81, 2.01, 7.57], [6.12, 3.52, 7.91], [7.8, 4.19, 5.82], [3.52, 2.74, 7.99], [6.7, 6.29, 7.61], [4.1, 5.57, 8.3], [8.19, 1.52, 6.79], [2.73, 0.1, 8.08], [9.36, 5.28, 3.62], [9.78, 4.39, 0.92], [2.08, 7.6, 8.9], [5.52, 0.8, 7.53], [1.6, 4.33, 8.8]], "Si": [[8.88, 3.23, 0.1], [8.88, 6.96, 4.02], [4.23, 9.78, 7.3], [2.26, 1.7, 8.51], [1.4, 9.17, 8.5], [3.39, 7.14, 7.84], [7.67, 5.86, 6.23], [0.55, 9.28, 4.14], [8.54, 5.7, 8.87], [6.42, 7.98, 8.0], [10.02, 5.68, 2.05], [1.36, 4.32, 0.47], [9.14, 8.25, 6.76], [6.89, 0.38, 6.48], [1.18, 7.2, 0.23], [5.77, 5.14, 8.5], [9.74, 1.96, 3.77], [5.09, 2.23, 8.41], [3.04, 4.37, 7.71], [7.71, 3.17, 7.23], [0.39, 3.66, 7.73], [9.93, 0.91, 6.66], [9.21, 4.01, 4.79]]}}, "density": {"method": "It's an input.", "g_per_cm3": 2.58}, "pressure": {"method": "The static pressure at that density, in r²SCAN+rVV10 by our DFT code.", "known_error": "It was within 1.5 GPa of VASP's in 19 films. It depends on the quench, and isn't a prediction of a deposited film's stress.", "gpa": -1.9}, "thermal_conductivity": {"method": "Calculated by the harmonic theory of Allen and Feldman, in r²SCAN+rVV10 without spin, by our plane-wave PAW DFT code. That relaxed the cell's atoms again at its volume, to 0.003 eV/Å, and found its force constants by perturbation theory, at 500 eV and the k-point (¼, ¼, ¼). They were interpolated to 4×4×4 wavevectors. The long-ranged forces of the Born charges are left out in this cell, where the filled and empty levels at that k-point, which may be a defect's, lie within 0.5 eV, and the levels there are smeared by 0.05 eV. A mode's diffusivity sums its couplings to the others by the heat flux, and we gave that sum's delta function a Gaussian's standard deviation of 2.2 meV, which is four spacings of the lower half of the modes. The modes have Bose–Einstein statistics, and the structure is frozen at every temperature. Anharmonicity, the long free paths of sound waves, any electrons' heat and a film's interfaces are left out.", "known_error": "It failed its check, and can read far too low. For 17 films of silicon nitride, silicon and carbon at room temperature, it gave a median 0.7 of the measured value, and 0.4 to 1.0 for eight in ten. It told them apart no better than one constant does. Hydrogenated silicon came out at a third of the measured value, and a bulk diamond-like carbon at under a tenth. Three carbon films read 0.8 to 1.5 at room temperature, and 0.4 to 0.9 at 100 K.", "cautions": ["Some of these results are doubtful; see the notes after them."], "at_300_k_w_per_m_k": 1.43, "along_x_y_and_z_at_300_k_w_per_m_k": [1.59, 1.69, 1.01], "by_temperature_w_per_m_k": {"100 K": 0.466, "150 K": 0.787, "200 K": 1.06, "250 K": 1.27, "300 K": 1.43, "400 K": 1.66, "500 K": 1.8, "600 K": 1.89}, "notes_on_the_results": {"cautions": ["In this cell, halving or doubling the Gaussian changes the value at 100 K by 18%."]}}, "notes_on_the_results": {"remarks": ["2 of the 6 melts ended with crystallites or stacked layers, and are left out."]}, "run_times": ["r²SCAN+rVV10 relaxation, perturbation theory and Allen–Feldman sums in our DFT code (100 atoms): 452 s on 16 vCPUs (AMD EPYC)."]}